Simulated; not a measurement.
{"formula": "FrAcMnSe3", "space_group": "Cmcm", "property": "magnetic ordering temperature, exchange couplings and magnons", "method": {"name": "r²SCAN linear response, with a classical Monte Carlo", "program": "The DFT code and UppASD 6.0.2", "known_error": "On insulators it came within a fifth of the measured ordering temperature for 10 of 16 in our first test, but within a quarter for only 3 of 11 in a second, where it gave 0.5 to 5 times the measured one."}, "notes": ["The spins are turned slightly, with all the electrons free to relax, and the energy is mapped on E = −Σ J e·e over pairs of unit vectors, so a positive J favours parallel spins.", "The magnons are from linear spin-wave theory without anisotropy.", "The response is on a k-mesh of 24 points, with 252 empty bands and a smearing of 0.05 eV.", "The Curie–Weiss temperature is much rougher than an ordering temperature, and can have the wrong sign where couplings compete.", "A coupling's neighbours are the number of such pairs that an atom of its first site has, on average.", "With the same couplings, quantum spins S would have mean-field and Curie–Weiss temperatures (S + 1)/S times as large as these classical ones.", "For Cr, Mn, Fe and Ni, r²SCAN's couplings are about 1.1 to 1.7 times too strong (judging by Alaei et al., arXiv:2504.15764). Classical spins order too low, which partly hides that in the temperature.", "The values leave out spin–orbit coupling.", "The remaining notes are on the crystal's structure and ground state.", "Nearly all the compounds of Fr from which the hull is built are copies of like elements' compounds, so a missing competing phase is likelier than usual.", "Without a U, the gap in r²SCAN+rVV10 of a compound with moments on an open d shell can be several times too narrow.", "r²SCAN+rVV10 can choose the wrong magnetic order, or give one to a crystal that really has none."], "caution": "Some of these results are doubtful; see the notes after them.", "values": {"neel_temperature_K": 32, "mean_field_temperature_K": 110, "curie_weiss_temperature_K": -141, "model_keeps_the_order": true, "magnon_bandwidth_meV": 13, "fastest_magnon_speed_km_per_s": 8.8, "slowest_magnon_speed_km_per_s": 0.3, "mean_spins_with_what_they_induce_μB": {"Mn": 4.94}, "chief_couplings": [{"pair": "Mn–Mn", "distance_Å": 4.48, "neighbours": 2, "spins": "opposed", "J_meV": -12.6}, {"pair": "Mn–Mn", "distance_Å": 6.13, "neighbours": 2, "spins": "parallel", "J_meV": -1.9}, {"pair": "Mn–Mn", "distance_Å": 7.59, "neighbours": 4, "spins": "opposed", "J_meV": -1.8}, {"pair": "Mn–Mn", "distance_Å": 9.19, "neighbours": 4, "spins": "half opposed", "J_meV": -0.1}]}, "structure": {"cell": {"a": 4.48, "b": 15.821, "c": 11.979}, "sites": [["Fr", "4c", 0, 0.2614, 0.25], ["Mn", "4c", 0, 0.5413, 0.25], ["Ac", "4a", 0, 0, 0], ["Se", "4c", 0, 0.9516, 0.25], ["Se", "8f", 0, 0.3763, 0.5719]], "relaxed_in": "r²SCAN+rVV10", "starting_structure": "a guess, made by putting other elements into another crystal's structure, with its cell estimated from like compounds, by learned potentials and a fit to DFT's volumes"}, "ground_state": {"method": "r²SCAN+rVV10", "program": "dft", "energy_above_hull_meV_per_atom": 41, "magnetic_order": "antiferromagnetic"}, "notes_on_the_results": {"notes": ["In this calculation it is an insulator.", "All of one atom's couplings add up to: Mn +28.3 meV. In such a sum each counts as positive where it favours this order. The model fades them out between 7 and 14 Å, and each sum is of the faded ones, though the chief couplings are given whole. In the model, parallel spins lie 32 meV per spin above this order, with the structure held.", "In the model this order is stable against every small turn, so no spiral, canting or other order lies lower.", "In one direction its order has next to no stiffness, since its layers or chains are hardly coupled or since couplings cancel, and a lone layer or chain of such spins never quite orders. So the Monte Carlo's figure is only an estimate: the temperature at which the order spreads across the finite sample that was simulated, or across one of its layers. Whether and where the real crystal orders would depend on its anisotropy and on quantum fluctuations, which are left out."]}, "run_times": {"this_property": ["r²SCAN single point (24 atoms, 20 k-points, spin-polarised, light settings): 27 s on 16 vCPUs (AMD EPYC).", "r²SCAN single point with exchange couplings (24 atoms, 24 k-points, spin-polarised): 11 min on 32 vCPUs (Intel Xeon).", "UppASD, classical Heisenberg Monte Carlo temperature scan with the model's ground state and spin waves (4 spins and 100 couplings per cell, supercells of some thousands of spins): 30 s on 16 vCPUs (AMD EPYC).", "Together these used 6.2 vCPU-hours."]}}